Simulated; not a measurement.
{"formula": "Ti6MnAs2", "space_group": "P-62m", "property": "magnetic moments under pressure", "method": {"name": "r²SCAN, from cells of slightly less and more volume with the shape and atoms relaxed, at 0 K", "program": "dft", "known_error": "In our tests of r²SCAN on three strongly magnetic metals, the net moment's fall with pressure was within 12% of the measured one in two of them, but three times too small in YFe₂, and in 29 crystals whose d ln m/d ln V was 1 or more, another meta-GGA found no magnetic order in half, and typically differed by a factor of two in the rest."}, "notes": ["The remaining notes are on the crystal's structure and ground state.", "r²SCAN can give a metal moments that are too large, or that the real one lacks, and can choose the wrong order."], "values": {"log_moment_slope_with_log_volume": 3.14, "hydrostatic_bulk_modulus_GPa": 127}, "structure": {"cell": {"a": 6.907, "c": 3.445}, "sites": [["Ti", "3f", 0.412, 0, 0], ["Ti", "3g", 0.7515, 0, 0.5], ["Mn", "1a", 0, 0, 0], ["As", "2d", "1/3", "2/3", 0.5]], "relaxed_in": "r²SCAN", "starting_structure": "a calculated one from the Open Quantum Materials Database"}, "ground_state": {"method": "r²SCAN", "program": "dft", "energy_above_hull_meV_per_atom": 38, "magnetic_order": "ferromagnetic"}, "notes_on_the_results": {"notes": ["With 2% less and more volume (steps of 0.02 in ln V), and the shape and atoms relaxed, in the same magnetic order, the pressure changes by +2.64 and −2.45 GPa, which is a bulk modulus of 127 GPa. Each 1% of volume changes a by 0.23% and c by 0.54%.", "The integral of the spin density's size, which is 0.47 μB per atom, changes by −6.51% when squeezed and by +6.06% when stretched, so d ln m/d ln V is 3.14. The net moment changes by −0.193 and +0.163 μB per formula unit."]}, "run_times": {"this_property": ["r²SCAN relaxation in a fixed cell, 7 runs (9 atoms, 686 k-points, spin-polarised): from 11 s (1 step) to 34 s (4 steps) on 16 vCPUs, summing to 2.6 min."]}}